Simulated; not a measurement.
{"formula": "Hf6MnZn5", "space_group": "Immm", "property": "optical response and colour of a metal", "method": {"name": "r²SCAN", "program": "dft", "known_error": "In our tests on 21 metals, its reflectance near 633 nm missed the measured one by 4 percentage points in the median, but by 19 to 28 in copper, TiN and AuAl₂, and in an earlier test by 38 in VN."}, "notes": ["The spectrum is that of independent particles, without local fields or spin–orbit coupling. The free electrons' damping isn't calculated, but taken as 0.1 eV. The transitions between bands are smeared by 0.1 eV, and their lifetimes, which would smooth peaks and dips, are left out.", "A reflectance is a flat surface's at normal incidence, and the colour is that of its mirror reflection in daylight. They and ε are means over polarisations. The film is free-standing and has that mean ε, and the sunlight is AM1.5G. The sphere is far smaller than the wavelength, and a value for a range is a mean over photon energy.", "The lowest plasmon is taken as the first energy at which ε₁ rises through zero with an ε₂ under 2, or under 5 if that zero is sharp. The strongest peak of energy loss can lie far higher. Over 8 eV ε₁ often grazes zero, so the plasmon can be many eV wide, and another zero could have counted. Its energy hasn't been tested against measurement."], "structure": {"cell": {"a": 4.615, "b": 6.534, "c": 13.777}, "sites": [["Hf", "4g", 0, 0.2407, 0], ["Hf", "8l", 0, 0.256, 0.3378], ["Mn", "2b", 0, 0.5, 0.5], ["Zn", "2c", 0.5, 0.5, 0], ["Zn", "4i", 0, 0, 0.1713], ["Zn", "4j", 0.5, 0, 0.3334]], "relaxed_in": "r²SCAN", "starting_structure": "a calculated one from the Alexandria database"}, "values": {"unscreened_plasma_energy_of_free_electrons_eV": 2.36, "least_unscreened_plasma_energy_over_polarisations_eV": 2.05, "polarisation_of_plasmon_and_onset": "along a", "lowest_plasmon_eV": 16.28, "interband_onset_eV": null, "reflectance_percent": {"450 nm": 53, "550 nm": 56, "633 nm": 55, "650 nm": 56}, "permittivity_at_633_nm": {"ε1": 6.7, "ε2": 27}, "interband_ε2": {"0.5 eV": 27, "0.75 eV": 22, "1 eV": 30, "1.25 eV": 31, "1.5 eV": 31, "2 eV": 27, "3 eV": 17, "5 eV": 8.0}, "colour_CIELAB": {"L*": 79, "a*": -1, "b*": 2, "C*": 2}, "sunlight_absorbed_by_an_opaque_piece_percent": 45, "daylight_through_a_10_nm_film_percent": 17, "width_of_hyperbolic_range_eV": 0.0, "absorption_of_a_small_sphere_in_water_um2_per_um3": {"400 to 700 nm": 12, "700 to 1350 nm": 3.4}, "mean_interband_ε2_from_800_to_2500_nm": 28}, "ground_state": {"method": "r²SCAN", "program": "dft", "energy_above_hull_meV_per_atom": 22, "magnetic_order": "none"}, "notes_on_the_results": {"notes": ["The free electrons' plasma energy is 2.36 eV (2.6 along a, 2.4 along b and 2.0 along c). The plasmon is given for light polarised along a, where the crystal conducts best. That polarisation's ε₁ first rises through zero at 0.34 eV, but with an ε₂ of 30 that is too damped to count as a plasmon. The lowest zero that is sharp, or has little loss, is the plasmon at 16.28 eV.", "Up to 8 eV, the mean ε₂ of the transitions between bands has a local peak of 32 at 1.4 eV. For light polarised along a, the ε₂ of the transitions between bands is already over 1 at 0.3 eV, the lowest energy that is looked at, so no onset is given. A clear window, in which it stays under 1 just above the plasmon, is looked for only where the plasmon lies under 5 eV.", "At 633 nm, depending on the polarisation, it reflects 56% along a, 54% along b and 57% along c, a contrast of 4 points by the unrounded values.", "The absorption of a small sphere of it in water has no strong, clear peak between 0.5 and 5 eV, but rises to 67 μm² per μm³ by 5 eV. The sphere's plasmon needs ε₁ near −3.5 and a small ε₂.", "From 7.00 eV to 7.81 eV, ε₁ is negative for one polarisation and positive for another, and that is the widest of several such stretches. But to count as hyperbolic it has to be larger in size than ε₂ in both, and no such range is 0.05 eV wide. Within that stretch it comes nearest at 7.46 eV, where ε is 0.35 + 5.2i along a, −0.34 + 5.1i along b and −0.26 + 5.2i along c."]}, "run_times": {"this_property": ["r²SCAN single point with independent-particle optics (12 atoms, 320 k-points, 160-point k-mesh for the optics, 213 bands, k·p interpolation between the k-points): 2.7 min on 4 vCPUs (AMD EPYC)."]}}